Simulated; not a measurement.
{"formula": "RbKFeO3", "space_group": "P-1", "property": "altermagnetism and spin splitting", "method": {"name": "r²SCAN+U (U = 2.5 eV on Fe)", "program": "dft", "known_error": "Its classing of a given order agreed with a second analysis for all 137 antiferromagnets in our tests, so it is as sure as the calculated order and structure."}, "notes": ["These values belong to the calculated collinear order, which may well not be the real one, and another order would have others.", "The remaining notes are on the crystal's structure and ground state.", "In our tests on oxides, the gap in r²SCAN with a U missed measured ones by 0.5 eV on average, and was about as often too wide as too narrow.", "r²SCAN+U can choose the wrong magnetic order, or give one to a crystal that really has none."], "values": {"is_altermagnet": false, "largest_spin_moment_within_a_sphere_μB": 3.13}, "structure": {"cell": {"a": 5.312, "b": 6.116, "c": 6.459, "alpha": 69.85, "beta": 84.89, "gamma": 81.8}, "sites": [["Rb", "2i", 0.238, 0.2035, 0.009], ["K", "2i", 0.2933, 0.5353, 0.3099], ["Fe", "2i", 0.2506, 0.9393, 0.596], ["O", "2i", 0.0054, 0.795, 0.5186], ["O", "2i", 0.2818, 0.7366, 0.8702], ["O", "2i", 0.4834, 0.1291, 0.6182]], "relaxed_in": "r²SCAN+U (U = 2.5 eV on Fe)", "starting_structure": "a calculated one from the Alexandria database"}, "ground_state": {"method": "r²SCAN+U", "program": "dft", "energy_above_hull_meV_per_atom": 17, "magnetic_order": "antiferromagnetic"}, "notes_on_the_results": {"notes": ["In the calculated order, spins are opposed in all of the Fe–Fe pairs at 2.91 Å and in all at 2.93 Å. The real crystal's pattern can be another.", "It isn't an altermagnet, since an inversion takes one spin's atoms to the other's, which makes the two spins' bands the same at every k-point. None of the orders that were searched is one."]}}